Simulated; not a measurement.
{"formula": "NaMg3(CO3)4", "space_group": "R32", "property": "magnetic ground state among collinear orders", "method": {"name": "r²SCAN", "program": "dft", "known_error": "On oxides and halides that come out as metals without a U in our tests, it told rightly whether a magnet has a net moment or is an antiferromagnet in 25 of 44, and gave moments to 32 of 38 that have no magnetic order. Its competing phases and elements may have used any of our builds. Put on one zero, their energies agreed within 0.13 meV per atom in nine of ten, but about one magnetic run in fifty ended in another state."}, "notes": ["The moments are spins alone, and a site's is that within a sphere whose radius is about 0.4 of its atom's shortest bond.", "A label such as O1 counts that element's sites, in the structure's order.", "Without a U, r²SCAN can turn an insulating oxide or halide with moments into a metal.", "r²SCAN can give a metal moments that are too large, or that the real one lacks, and can choose the wrong order."], "caution": "Some of these results are doubtful; see the notes after them.", "values": {"magnetic_order": "ferromagnetic", "kind_of_order_is_decided_in_this_method": false, "net_moment_μB_per_formula_unit": 1.0, "magnetisation_T": 0.057, "site_moments_μB": {"O1": 0.04, "O2": 0.04, "O3": 0.07}, "spin_polarisation_at_fermi_level_percent": -100, "whole_band_gap_of_the_insulating_spin_eV": 6.11, "list_of_orders": [{"order": "parallel spins", "energy_meV_per_magnetic_atom": 0}, {"order": "no moments", "energy_meV_per_magnetic_atom": 7.1}]}, "structure": {"cell": {"a": 9.49, "c": 7.859}, "sites": [["Na", "3a", 0, 0, 0], ["Mg", "9d", 0.5468, 0, 0], ["C", "3b", 0, 0, 0.5], ["C", "9e", 0.454, 0, 0.5], ["O", "9e", 0.5898, 0, 0.5], ["O", "9e", 0.8651, 0, 0.5], ["O", "18f", 0.0113, 0.2111, 0.1885]], "relaxed_in": "r²SCAN", "starting_structure": "a calculated one from the Alexandria database"}, "ground_state": {"method": "r²SCAN", "program": "dft", "energy_above_hull_meV_per_atom": 36}, "notes_on_the_results": {"notes": ["By their coarse meshes of k-points, the list's energies can be several meV off.", "The polarisation is averaged over about 0.1 eV, and is negative since it favours the minority spin.", "The magnetic order is undecided, since a rougher run with opposed spins, which are slight within the atomic spheres, ended near or below parallel spins and wasn't followed up. The values are for the lowest of the other states.", "No state is clearly lower than this one, of those found from eight collinear starts. The list's distances and energies, per O, are from rougher runs with fewer k-points, on the structure relaxed from parallel spins. With the full k-points, and relaxed only where that promised a gain, the best other state lies 7.2 meV per O higher. One rougher run, whose opposed spins are slight within the atomic spheres, ended 0.4 meV per O above parallel spins, and isn't counted among the other states. So parallel spins may lead by less or not at all.", "The ground state's Fermi level lies about 0.1 eV below a gap of about 5.7 eV, with 1 hole between them for every 20 atoms. A functional without exact exchange, or a high symmetry, can spread out a carrier that the real crystal traps. It is a half-metal, with its gap in the majority spin."]}}